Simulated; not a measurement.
{"material": "Im-3m Fe(100) on I4₁/amd YSi₂(001)", "family": "joints between two conductors", "design": {"substrate": "YSi2", "film": "Fe", "fit": 1}, "method": "One abrupt interface between two stoichiometric slabs in vacuum, at 0 K, with the film strained to the substrate. Indices are on the axes of each space group's standard setting. Each crystal was relaxed beforehand in r²SCAN+rVV10 in VASP. The learned potential PET-MAD ranked its faces and endings, and with D3 chose the arrangement, and but for magnetic metals and some other magnets set the film's thinning and inner displacements and each slab's far face, which DFT holds as they are. r²SCAN+rVV10 in our DFT code (PAW, 480 eV, dipole correction) relaxed up to 6 Å on each side of the interface, and the same atoms of each slab alone, for up to three pairs of endings. The values are those of the pair with the highest work of separation less the cost of its two cuts, which is the potential's less what the bare slabs gain in DFT.", "check_against_measurements": {"summary": "The works were compared with published values for 30 pairs. The 6 pairs of solid elements, whose values rest on estimated surface energies, were 0.27 J/m² off (root mean square), but the 24 of a metal on a carbide, nitride or boride, mostly measured as liquid drops and then raised by 28% (the median by which the solid metals' calculated surface energies exceed their liquids' measured surface tensions), were 1.3 J/m² too high on average, and their differences hardly beat predicting none (1.15 against 1.26 J/m²). The work functions of 41 faces, nearly all of elements, were 0.31 eV off, and 0.11 eV too low on average. Works between other compounds, and the distance, are unchecked. About a fifth of the library was added after this comparison: most of its magnets, ordered alloys and semimetals, every crystal of over 24 atoms, and those with Pr, Nd or a noble gas.", "properties": {"work of separation": {"bar": "missed, with an error in a change of 1.18 J/m², against a bar of 0.45 and 1.44 for predicting no change", "least_change_taken_as_resolved": "1.45 J/m²"}, "contact potential": {"bar": "missed, with an error in a change of 0.41 eV, against a bar of 0.30 and 0.82 for predicting no change", "least_change_taken_as_resolved": "0.45 eV"}}}, "warnings": ["Nothing tests how far the two crystals would react in time, or whether this interface could be grown. Other faces, endings or oxygen contents can give very different values."], "substrate": {"formula": "YSi2", "space_group": "I4_1/amd", "lattice_lengths_A": [3.953, 3.953, 14.593], "face": "(001)", "cells_in_the_ending": 1, "outer_planes_before_relaxing": "Si, Y at 1.2 Å, Si at 2.4 Å", "on_the_relaxed_bare_face": "each element's outermost atom lies at a depth of 0.0 Å for Si and 1.1 Å for Y", "bare_work_function_eV": 4.48}, "film": {"formula": "Fe", "space_group": "Im-3m", "lattice_lengths_A": [2.855, 2.855, 2.855], "face": "(100)", "cells_in_the_ending": 1, "outer_planes_before_relaxing": "Fe, Fe at 1.4 Å, Fe at 2.9 Å", "note": "The lattice lengths are the unstrained crystal's, and the bare levels the strained film's.", "bare_work_function_eV": 3.9}, "fit": "2 cells of Fe(100) on 1 of YSi₂(001), with [011] along [010], in 15.6 Å² and 30 atoms; the film is strained by −2.1% and −2.1% in the plane and +2.3% along its normal", "values": {"work_of_separation_J_per_m2": 4.21, "shortest_distance_across_A": 2.34, "contact_potential_eV": -0.58}, "standard_errors": {}, "definitions": {"work_of_separation_J_per_m2": "The energy to part the interface into two relaxed slabs, with the film still strained.", "shortest_distance_across_A": "The shortest distance between an atom of the substrate and one of the film.", "contact_potential_eV": "The film's work function less the substrate's, on the bare faces that join."}, "search": ["the learned potential PET-MAD, with D3's dispersion, relaxed 32 placings, and has a work of separation of 6.08 J/m² for this one", "YSi₂ ends, before relaxing and in one cell of its face, in Si, Y at 1.2 Å, Si at 2.4 Å", "the potential has no spin, and was given Cr in place of Fe", "in the search, ferromagnetic Fe kept its bulk's structure throughout"], "other_endings": [], "bonding": "shortest distance across 2.34 Å (Fe–Si, the film's atom first); contacts within 1.17 times their covalent radii and 0.7 Å of both atoms' shortest: Fe–Si 32.0 per nm² at 2.34–2.70 Å", "structure": {"cell_A": [[3.953, 0.0, 0.0], [0.0, 3.953, 0.0], [0.0, 0.0, 40.32]], "symbols": "Si Y Si Si Y Si Si Y Si Si Y Si Fe Fe Fe Fe Fe Fe Fe Fe Fe Fe Fe Fe Fe Fe Fe Fe Fe Fe", "substrate_atoms": 12, "positions_from_the_learned_potential_A": [[1.98, 3.95, 7.15], [0.0, 1.97, 8.24], [1.98, 3.95, 9.43], [1.98, 1.97, 10.68], [3.95, 3.95, 11.87], [1.98, 1.98, 12.99], [0.0, 1.98, 14.24], [1.98, 0.0, 15.39], [0.0, 1.98, 16.57], [0.0, 3.95, 17.77], [1.97, 1.98, 18.98], [0.0, 0.0, 20.16], [0.0, 1.98, 33.17], [0.0, 0.0, 31.71], [0.0, 1.98, 30.25], [0.0, 0.0, 28.79], [0.0, 1.98, 27.33], [0.0, 0.0, 25.87], [0.0, 1.98, 24.41], [0.0, 0.0, 22.95], [0.0, 1.98, 21.49], [1.98, 0.0, 33.17], [1.98, 1.98, 31.71], [1.98, 0.0, 30.25], [1.98, 1.98, 28.79], [1.98, 0.0, 27.33], [1.98, 1.98, 25.87], [1.98, 0.0, 24.41], [1.98, 1.98, 22.95], [1.98, 0.0, 21.49]], "relaxed_positions_A": [[1.98, 3.95, 7.15], [0.0, 1.97, 8.24], [1.98, 3.95, 9.43], [1.98, 1.97, 10.68], [3.95, 3.95, 11.87], [1.98, 1.98, 12.99], [0.0, 1.98, 14.24], [1.98, 0.0, 15.43], [-0.0, 1.98, 16.61], [-0.0, 3.96, 17.87], [1.98, 1.98, 19.01], [-0.0, 0.0, 20.25], [0.0, 1.98, 33.19], [0.0, 0.01, 31.73], [0.0, 1.98, 30.26], [0.0, 0.01, 28.8], [0.0, 1.98, 27.34], [0.0, 0.0, 25.89], [0.0, 1.98, 24.41], [0.0, 0.0, 22.96], [0.0, 1.98, 21.5], [1.98, 0.01, 33.19], [1.98, 1.98, 31.73], [1.98, 0.01, 30.26], [1.98, 1.98, 28.8], [1.98, 0.01, 27.34], [1.98, 1.98, 25.9], [1.98, 0.0, 24.41], [1.98, 1.98, 22.98], [1.98, 0.0, 21.51]], "largest_force_eV_per_A": 0.063}, "run_times": ["structure search with the learned potential PET-MAD and D3 (30 atoms): 67 s on 16 vCPUs (AMD EPYC).", "r²SCAN+rVV10 relaxation of a slab in our DFT code, 3 runs (12 to 30 atoms): 30 to 148 s each on 16 vCPUs (AMD EPYC, Intel Xeon).", "r²SCAN+rVV10 single point of a slab in our DFT code, 3 runs (12 to 30 atoms): 7 to 107 s each on 16 vCPUs (AMD EPYC)."]}